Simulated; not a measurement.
{"material": "amorphous Zn₅₃Sn₃₄W₁₃ oxide", "family": "amorphous oxide semiconductors", "design": {"base": "Zn", "second": "Sn", "second_percent": 34, "third": "W", "third_percent": 13, "fourth": null, "fourth_percent": 0}, "nominal_atomic_percent": {"O": 61.54, "Sn": 13.08, "W": 5.0, "Zn": 20.38}, "method": "One cell of this glass, which learned potentials quenched from the melt and DFT then relaxed. One cell's values scatter about the glass's. Springs kept the hot anions from pairing. So fast a quench leaves more disorder than a real glass has, and the composition may really crystallise or unmix. VASP then calculated the cells in r²SCAN+rVV10 at one k-point, without spin. A cell counts as relaxed if no force is over 0.15 eV/Å. A learned potential proposes how the ions follow a strain or a field, and directions in which it slides are pinned. That can leave one cell's modulus a fifth too high. The moduli are Voigt's averages, an upper bound. Neighbours are counted within 1.32 times the cation's usual distance to its three nearest anions, and their means are over the cations. The mean bond length averages each kind of bond's median. The formation energy is from the elements' crystals and molecules, whose runs had their own cutoff and k-meshes, with no correction. The electrons' responses are plain r²SCAN's. ε∞ is from our DFT code, by perturbation theory on a 3×3×3 mesh, with the cells as VASP had relaxed them. The ions' part of κ is VASP's, with Born charges from a finite field at one k-point. The spectrum is VASP's, of independent electrons on a 3×3×3 mesh, with the empty bands raised by HSE06's shift. Tauc's line is fitted where α is 30,000 to 200,000 per cm, and no gap is given where it ends well below the cells' lowest transitions. The index is at 633 nm, from our DFT code's ε∞, with that spectrum's dispersion.", "check_against_measurements": {"summary": "Against measurements on dense films and bulk glasses of oxides and oxynitrides, this method's mean error, and its root-mean-square error in a change, were: density 1% low and 5% (45 cases); Young's modulus 18% low and 21% (29 cases); index 1% high and 3% (34 cases); dielectric constant κ 3% low and 37% (76 cases); Tauc gap 13% low and 23% (31 cases, and 1 with no value). Over amorphous materials of all sorts, they were 1% high and 2% for 50 bond lengths, and 1% high and 13% for 53 coordination numbers. No formation energy or thermal conductivity was compared. Those cases had ε∞ from VASP's finite field at one k-point, so the index and κ with our DFT code's ε∞ haven't been compared with measurements.", "properties": {"density": {"bar": "met", "least_change_taken_as_resolved": "12%"}, "Young's modulus": {"bar": "missed, with an error in a change of 21% (23% among films), against a bar of 11% and 64% for predicting no change", "least_change_taken_as_resolved": "26%"}, "refractive index": {"bar": "missed, with an error in a change of 4.1% among films, against a bar of 3.5% and 19% for predicting no change", "least_change_taken_as_resolved": "7%"}, "dielectric constant κ": {"bar": "missed, with an error in a change of 37% (45% among films), against a bar of 15% and 90% for predicting no change", "least_change_taken_as_resolved": "57%"}, "mean bond length": {"bar": "missed, with an error in a change of 2.7% among films, against a bar of 2% and 22% for predicting no change", "least_change_taken_as_resolved": "4%"}, "mean coordination number": {"bar": "missed, with an error in a change of 13% (15% among films), against a bar of 10% and 69% for predicting no change", "least_change_taken_as_resolved": "17%"}}}, "atoms_in_the_cell": {"O": 61, "Sn": 13, "W": 5, "Zn": 20}, "density_g_per_cm3": 6.219, "youngs_modulus_gpa": 86.323, "mean_coordination": 4.947, "mean_bond_length_angstrom": 2.001, "formation_energy_ev_per_atom": -1.777, "static_dielectric_constant": 13.138, "refractive_index": 2.063, "bulk_modulus_gpa": 81.687, "shear_modulus_gpa": 32.602, "electronic_dielectric_constant": 4.071, "hse06_gap_between_levels_at_gamma_ev": 3.221, "failures": [], "structure_from_the_learned_potential": {"cubic_cell_side_angstrom": 10.853, "positions_angstrom": {"O": [[6.32, 9.463, 3.597], [9.469, 10.315, 4.641], [1.989, 8.69, 4.118], [9.723, 5.536, 0.872], [6.39, 3.931, 8.793], [4.976, 10.269, 1.295], [4.257, 8.691, 5.475], [4.277, 6.268, 7.813], [6.904, 10.17, 10.078], [10.235, 4.645, 6.037], [6.702, 1.397, 8.067], [6.969, 5.781, 3.512], [1.582, 1.512, 8.221], [1.275, 0.371, 5.772], [9.289, 1.176, 9.316], [1.94, 1.488, 10.826], [3.627, 6.704, 10.317], [0.987, 10.332, 2.244], [0.535, 10.345, 9.538], [2.776, 9.884, 8.171], [10.165, 9.64, 7.341], [3.843, 3.726, 9.207], [0.473, 7.615, 10.685], [7.108, 6.004, 6.539], [7.689, 3.432, 5.36], [7.666, 9.273, 6.761], [4.319, 7.512, 2.884], [5.215, 4.961, 0.752], [2.705, 9.653, 0.006], [7.501, 7.7, 1.235], [9.658, 1.852, 6.692], [6.485, 1.328, 2.81], [4.166, 0.958, 9.471], [9.044, 8.741, 10.065], [10.109, 8.273, 2.421], [5.232, 3.661, 3.669], [9.084, 4.065, 9.039], [3.901, 0.232, 3.941], [6.74, 2.146, 0.114], [9.816, 6.763, 8.09], [4.183, 2.386, 1.571], [1.804, 1.787, 3.174], [1.524, 7.506, 8.158], [5.002, 3.874, 6.505], [2.089, 6.414, 5.421], [1.428, 4.604, 10.718], [1.738, 6.867, 2.124], [9.409, 0.529, 1.412], [6.667, 6.678, 9.28], [5.241, 8.962, 7.991], [7.868, 3.669, 2.093], [4.444, 5.987, 5.046], [10.716, 3.12, 1.29], [8.2, 7.927, 4.506], [2.652, 4.521, 2.322], [4.186, 1.224, 6.676], [2.589, 3.441, 5.314], [9.936, 2.505, 3.942], [1.662, 4.915, 7.686], [10.49, 5.426, 3.44], [10.556, 7.706, 5.568]], "Sn": [[3.299, 4.984, 6.505], [7.814, 2.563, 9.303], [3.318, 3.033, 3.434], [0.748, 4.988, 1.821], [5.098, 5.378, 9.594], [9.443, 7.478, 0.754], [4.984, 2.475, 8.014], [6.211, 4.873, 5.112], [10.738, 8.456, 8.93], [1.85, 10.779, 3.984], [0.454, 6.268, 6.793], [10.706, 0.625, 7.911], [5.986, 3.322, 1.72]], "W": [[2.473, 0.097, 9.671], [9.436, 3.148, 5.485], [9.052, 8.916, 5.653], [5.402, 10.788, 2.917], [3.431, 7.546, 4.449]], "Zn": [[8.138, 5.654, 8.216], [10.409, 4.014, 10.363], [1.49, 8.62, 1.251], [1.894, 6.005, 9.51], [6.742, 10.278, 8.139], [8.675, 5.245, 2.797], [0.343, 7.258, 3.697], [8.75, 10.653, 10.628], [2.336, 1.841, 6.427], [3.64, 6.166, 1.458], [4.195, 10.197, 6.847], [6.029, 7.365, 7.293], [6.81, 7.627, 3.041], [2.959, 3.166, 0.044], [6.861, 8.27, 10.338], [9.82, 10.12, 2.73], [3.533, 8.037, 8.685], [5.601, 0.585, 10.72], [0.758, 1.366, 1.481], [9.06, 2.264, 2.059]]}}, "structure_relaxed_by_dft": {"cubic_cell_side_angstrom": 10.821, "positions_angstrom": {"O": [[6.299, 9.454, 3.621], [9.426, 10.289, 4.642], [1.973, 8.691, 4.148], [9.706, 5.514, 0.865], [6.388, 3.92, 8.76], [4.953, 10.234, 1.311], [4.257, 8.65, 5.465], [4.273, 6.258, 7.779], [6.887, 10.155, 10.051], [10.226, 4.625, 6.01], [6.703, 1.397, 7.997], [6.929, 5.761, 3.492], [1.571, 1.538, 8.229], [1.218, 0.407, 5.809], [9.279, 1.156, 9.26], [1.957, 1.487, 10.815], [3.629, 6.699, 10.289], [0.986, 10.292, 2.262], [0.535, 10.314, 9.496], [2.756, 9.877, 8.12], [10.105, 9.592, 7.314], [3.835, 3.712, 9.175], [0.486, 7.59, 10.663], [7.09, 5.988, 6.511], [7.663, 3.422, 5.335], [7.607, 9.174, 6.753], [4.349, 7.499, 2.873], [5.193, 4.928, 0.741], [2.691, 9.624, 0.001], [7.464, 7.673, 1.228], [9.613, 1.849, 6.678], [6.497, 1.334, 2.817], [4.166, 0.958, 9.421], [9.01, 8.706, 10.027], [10.081, 8.244, 2.41], [5.216, 3.641, 3.662], [9.084, 4.043, 8.991], [3.869, 0.259, 3.949], [6.73, 2.142, 0.101], [9.79, 6.735, 8.077], [4.184, 2.334, 1.577], [1.769, 1.788, 3.197], [1.524, 7.502, 8.124], [4.984, 3.859, 6.484], [2.071, 6.403, 5.403], [1.437, 4.602, 10.696], [1.768, 6.853, 2.167], [9.405, 0.531, 1.404], [6.653, 6.657, 9.249], [5.229, 8.951, 7.996], [7.852, 3.679, 2.063], [4.408, 5.957, 5.008], [10.698, 3.105, 1.28], [8.169, 7.892, 4.452], [2.658, 4.482, 2.307], [4.177, 1.225, 6.627], [2.566, 3.447, 5.303], [9.911, 2.479, 3.912], [1.657, 4.898, 7.685], [10.463, 5.401, 3.436], [10.506, 7.665, 5.554]], "Sn": [[3.286, 4.981, 6.49], [7.811, 2.544, 9.256], [3.314, 3.001, 3.435], [0.756, 4.968, 1.823], [5.086, 5.364, 9.553], [9.405, 7.45, 0.749], [4.977, 2.461, 7.984], [6.185, 4.856, 5.095], [10.706, 8.431, 8.908], [1.813, 10.762, 4.016], [0.453, 6.242, 6.78], [10.7, 0.605, 7.832], [5.973, 3.305, 1.716]], "W": [[2.464, 0.11, 9.638], [9.412, 3.134, 5.453], [9.003, 8.863, 5.631], [5.382, 10.781, 2.93], [3.413, 7.523, 4.423]], "Zn": [[8.11, 5.625, 8.198], [10.4, 3.979, 10.321], [1.493, 8.597, 1.265], [1.886, 6.014, 9.502], [6.744, 10.259, 8.109], [8.646, 5.255, 2.787], [0.341, 7.24, 3.701], [8.736, 10.624, 10.59], [2.331, 1.872, 6.441], [3.655, 6.149, 1.452], [4.197, 10.168, 6.825], [6.039, 7.377, 7.265], [6.722, 7.605, 3.016], [2.959, 3.172, 0.063], [6.824, 8.257, 10.3], [9.773, 10.086, 2.733], [3.521, 8.028, 8.646], [5.572, 0.581, 10.703], [0.741, 1.334, 1.475], [9.027, 2.265, 2.04]]}}, "run_times": ["melt and quench on the learned potential PET-MAD-S 1.6, 6 runs (99 to 101 atoms): 9,598 to 15,880 s each on 4 vCPUs (AMD EPYC).", "r²SCAN response to a field in our DFT code, 4 runs (99 to 101 atoms): 27 to 35 s each on one H100."]}